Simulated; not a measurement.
{"formula": "HfPdAgAl", "space_group": "F-43m", "property": "optical response and colour of a metal", "method": {"name": "r²SCAN", "program": "dft", "known_error": "In our tests on 21 metals, its reflectance near 633 nm missed the measured one by 4 percentage points in the median, but by 19 to 28 in copper, TiN and AuAl₂, and in an earlier test by 38 in VN."}, "notes": ["The spectrum is that of independent particles, without local fields or spin–orbit coupling. The free electrons' damping isn't calculated, but taken as 0.1 eV. The transitions between bands are smeared by 0.1 eV, and their lifetimes, which would smooth peaks and dips, are left out.", "A reflectance is a flat surface's at normal incidence, and the colour is that of its mirror reflection in daylight. They and ε are means over polarisations. The film is free-standing and has that mean ε, and the sunlight is AM1.5G. The sphere is far smaller than the wavelength, and a value for a range is a mean over photon energy. The dip is the lowest clear local minimum from 390 to 750 nm, and its place is only rough.", "r²SCAN puts the filled d bands of Ag too high, so any transitions from them begin too low, in a true metal by some tenths of an eV.", "The lowest plasmon is taken as the first energy at which ε₁ rises through zero with an ε₂ under 2, or under 5 if that zero is sharp. The strongest peak of energy loss can lie far higher. Over 8 eV ε₁ often grazes zero, so the plasmon can be many eV wide, and another zero could have counted. Its energy hasn't been tested against measurement."], "structure": {"cell": {"a": 6.466}, "sites": [["Hf", "4a", 0, 0, 0], ["Pd", "4c", 0.25, 0.25, 0.25], ["Ag", "4d", 0.75, 0.75, 0.75], ["Al", "4b", 0.5, 0.5, 0.5]], "relaxed_in": "r²SCAN", "starting_structure": "a calculated one from the Alexandria database"}, "values": {"unscreened_plasma_energy_of_free_electrons_eV": 4.28, "lowest_plasmon_eV": 13.51, "interband_onset_eV": 0.35, "reflectance_percent": {"450 nm": 39, "550 nm": 40, "633 nm": 53, "650 nm": 55}, "permittivity_at_633_nm": {"ε1": -3.6, "ε2": 13}, "dip_in_reflectance": {"wavelength_nm": 500, "reflectance_percent": 36}, "interband_ε2": {"0.5 eV": 14, "0.75 eV": 22, "1 eV": 30, "1.25 eV": 30, "1.5 eV": 25, "2 eV": 12, "3 eV": 10, "5 eV": 11}, "plasmonic_quality_−ε1/ε2_at_633_nm": 0.27, "colour_CIELAB": {"L*": 71, "a*": 10, "b*": 4, "C*": 11}, "sunlight_absorbed_by_an_opaque_piece_percent": 48, "daylight_through_a_10_nm_film_percent": 40, "absorption_of_a_small_sphere_in_water_um2_per_um3": {"400 to 700 nm": 17, "700 to 1350 nm": 5.3}, "mean_interband_ε2_from_800_to_2500_nm": 26}, "ground_state": {"method": "r²SCAN", "program": "dft", "energy_above_hull_meV_per_atom": 102, "magnetic_order": "none"}, "notes_on_the_results": {"notes": ["The mean ε₁ first rises through zero at 0.76 eV, but with an ε₂ of 26 that is too damped to count as a plasmon. The lowest zero that is sharp, or has little loss, is the plasmon at 13.51 eV.", "Up to 8 eV, the mean ε₂ of the transitions between bands has local peaks of 32 at 1.1 eV and 13 at 4.0 eV. It first reaches 1 at 0.35 eV. A clear window, in which it stays under 1 just above the plasmon, is looked for only where the plasmon lies under 5 eV.", "Between 0.5 and 5 eV, a small sphere of it in water absorbs with its most prominent peak at 2.16 eV, where its cross-section for each volume is 20 μm² per μm³ and ε is −0.12 + 10i. By 5 eV that cross-section has risen further, to 47. The sphere's plasmon needs ε₁ near −3.5 and a small ε₂."]}, "run_times": {"this_property": ["r²SCAN single point with independent-particle optics (4 atoms, 1,024 k-points, 65 bands, k·p interpolation between the k-points): 22 s on 4 vCPUs (AMD EPYC)."]}}